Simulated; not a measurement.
{"formula": "RbK2AsBr6", "space_group": "R3", "property": "spin–orbit splittings at the band edges", "method": {"name": "r²SCAN with spin–orbit coupling", "program": "dft", "known_error": "In our tests on 11 semiconductors with no atom heavier than tellurium, r²SCAN's split-off energies were typically 5% under the measured ones (in Carrier and Wei, arXiv:cond-mat/0403409), while its gaps are usually too narrow, and its spin splittings have had only one test against measurement (Sakano et al., arXiv:1205.3005)."}, "notes": ["The bands, and so the gap, were made self-consistent with spin–orbit coupling, with no atom moved.", "Coordinates of k are in the reciprocal axes of the conventional cell.", "The remaining notes are on the crystal's structure and ground state.", "The gap of a halide in r²SCAN+rVV10 is typically 25 to 35% too narrow, by our tests."], "values": {"r²SCAN_gap_without_the_coupling_eV": 3.4, "r²SCAN_gap_with_the_coupling_eV": 3.31, "valence_top_at": "near k = (0, 0.04, 1.46)", "conduction_bottom_at": "near k = (0.5, −0.04, 0.42)", "valence_spin_splitting_meV": 7, "valence_spin_splitting_coefficient_α_eV_Å": 0.09, "conduction_spin_splitting_meV": 8, "conduction_spin_splitting_coefficient_α_eV_Å": 0.09}, "structure": {"cell": {"a": 7.991, "c": 19.768}, "sites": [["Rb", "3a", 0, 0, 0], ["K", "3a", 0, 0, 0.2075], ["K", "3a", 0, 0, 0.7238], ["As", "3a", 0, 0, 0.5112], ["Br", "9b", 0.0152, 0.7435, 0.5911], ["Br", "9b", 0.0749, 0.3687, 0.1026]], "relaxed_in": "r²SCAN+rVV10", "starting_structure": "a calculated one from the Alexandria database"}, "ground_state": {"method": "r²SCAN+rVV10", "program": "dft", "energy_above_hull_meV_per_atom": 73, "magnetic_order": "none"}, "notes_on_the_results": {"notes": ["Without the coupling, the conduction edge at the zone-boundary point k = (0.5, 0, 0.5) has three levels within 325 meV. With it, the second pair of levels there lies 212 meV higher than the first, and the third 386 meV higher. The closest fit to one threefold level has a split-off energy of 178 meV. That doesn't count as a value, since levels so far apart may be unrelated, and fit by chance.", "Without the coupling, the valence edge isn't a threefold level that lies clear of the other bands, so it gets no split-off energy.", "Spins at the valence edge: the band's two branches lie 6.7 meV apart. The edge lies 0.040 Å⁻¹ from the zone-boundary point k = (0, 0, 1.5), where time reversal makes them meet, and 1.1 meV higher than the band there. Near that point they part by 2αk, with a linear coefficient α of 0.09 eV Å across [0 0 1] and under 0.05 along it. The spins circle round the point at right angles to k, in Rashba's pattern. Their component along any one axis makes up at most 45% of their squared length, with each direction of k weighted by its splitting squared. Rashba's pattern makes up 87% of the spins' squared length, with the same weights.", "Spins at the conduction edge: the band's two branches lie 8.3 meV apart. The edge lies 0.046 Å⁻¹ from the zone-boundary point k = (0.5, 0, 0.5), where time reversal makes them meet, and 1.1 meV lower than the band there. Near that point they part by 2αk, with a linear coefficient α of 0.09 eV Å roughly along [1 3 1] and next to nothing across it. The spins keep mostly to one axis, roughly along [2 3 3]. Their component along it makes up 98% of their squared length, with each direction of k weighted by its splitting squared. The points that are equivalent to it, or nearly, have other axes, and over them all the share is 83%. Rashba's pattern makes up 24% of the spins' squared length, with the same weights."]}, "run_times": {"this_property": ["r²SCAN single point, 2 runs (10 atoms): 12 s (3×3×3 k-mesh) and 13 s (5×5×5 k-mesh) on 4 vCPUs.", "r²SCAN single point with band energies, 3 runs (10 atoms, 3×3×3 k-mesh): from 15 s (bands at 15 k-points) to 31 s (bands at 48 k-points) on 4 vCPUs (Intel Xeon), summing to 68 s.", "r²SCAN+SOC single point with band energies (10 atoms, 3×3×3 k-mesh, with a search for the band edges over many further k-points): 54 s on 16 vCPUs (Intel Xeon).", "Together these used 21 vCPU-minutes."]}}